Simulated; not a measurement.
{"formula": "Rh2Sn", "space_group": "Pnma", "property": "surface energy and work function", "of": {"face": "(1 0 0)", "termination": "Rh, with Rh at 0.68 Å and Sn at 0.80 Å beneath it as cut"}, "method": {"name": "r²SCAN on a slab", "program": "dft", "known_error": "In our r²SCAN tests on four faces of Fe and Ni, work functions were 0.25 to 1.0 eV too low, and Fe's mean surface energy matched measurement; other magnets' are untested."}, "notes": ["The slab was started in the crystal's magnetic order, and no other was tried at the face.", "The surface stress is rough: in our test on one face of a metal, it went from 0.8 to 1.9 N/m with the mesh and the thickness.", "The cut breaks 29.4 Rh–Rh (2.80 to 3.16 Å) and 23.5 Rh–Sn (2.66 to 2.90 Å) bonds per nm², for the two new faces together.", "The slab is bare and stoichiometric. A learned potential (PET-OMat) chose its cut and starting positions, from which r²SCAN relaxed it. A reconstruction may have been missed, and no other thickness was tried.", "The values leave out spin–orbit coupling."], "caution": "The crystal's structure or ground state is in some doubt; see the notes after the results.", "values": {"surface_energy_J_per_m2": 1.62, "work_function_eV": 4.47, "tensile_surface_stress_averaged_over_directions_N_per_m": 0.9, "outer_atoms_move_out_from_slab_middle_A": {"Rh": -0.26}}, "structure": {"cell": {"a": 5.544, "b": 4.235, "c": 8.039}, "sites": [["Rh", "4c", 0.0463, 0.25, 0.2245], ["Rh", "4c", 0.1688, 0.25, 0.5694], ["Sn", "4c", 0.1907, 0.25, 0.8988]], "relaxed_in": "r²SCAN", "starting_structure": "a measured one from the Crystallography Open Database", "slab": {"atoms": 24, "thickness_A": 11.1, "surface_cell": {"a": 4.24, "b": 8.04, "gamma": 90.0}}}, "ground_state": {"method": "r²SCAN", "program": "dft", "energy_above_hull_meV_per_atom": 0, "magnetic_order": "ferromagnetic", "kind_of_order_is_decided_in_this_method": false}, "notes_on_the_results": {"notes": ["Another cut of this face gives 1.68 J/m².", "The remaining notes are on the crystal's structure and ground state.", "The magnetic order is undecided, since the lowest states are too close to rank with confidence. DFT often gives a metal weak moments that the real one lacks, so this one's may not be real."]}, "run_times": {"this_property": ["The learned potential PET-OMat, first guess at the structure, which DFT may not use (12 atoms): 9 s on 4 vCPUs (Intel Xeon).", "The learned potential PET-OMat, screening and relaxations of candidate slabs, 3 runs (at most 96 atoms): from 30 s (1 face) to 2.2 min (15 faces) on 16 vCPUs (Intel Xeon), summing to 3.4 min.", "r²SCAN relaxation in a fixed cell, 6 runs (spin-polarised, cell with vacuum): from 4.4 min (24 atoms, 63 k-points, 5 steps) to 43 min (60 atoms, 20 k-points, 5 steps) on 16 vCPUs, summing to 1.8 h.", "r²SCAN single point, 9 runs: from 26 s (12 atoms, 1,092 k-points) to 4.2 min (24 atoms, 130 k-points, spin-polarised, cell with vacuum) on 16 vCPUs, summing to 19 min.", "Together these used 34 vCPU-hours.", "These runs were for 4 cuts of its faces together."]}}